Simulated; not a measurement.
{"formula": "AgCuInGaTe4", "space_group": "I-4", "property": "point defect", "of": {"defect": "V on Cu's site"}, "method": {"name": "HSE06 supercell at one k-point, with the atoms held where r²SCAN+rVV10 left them after a search in PBEsol, and corrected for its size", "program": "VASP 6.6.1, with our DFT code for the band gap and the permittivities, and pydefect 0.10.1 for the correction", "known_error": "Twelve levels of V to Ni in five semiconductors, none an oxide or halide, lay 0.2 eV too near the valence band on average and up to 0.75."}, "notes": ["Charges from +4 to −2 were calculated, in a supercell of 48 atoms whose images lie 11.6 Å apart. There, at one mean-value k-point, away from Γ, VASP relaxed 36 defect structures with PBEsol, and then, with r²SCAN+rVV10, the best at each charge that the defect held. A relaxation stops, often at its first step in the second functional, once it is predicted to gain under 4 meV more in the first or 8 meV in the second, and that gain is counted. One that runs out of steps may have up to 50 meV left. The size correction (after Kumagai and Oba) uses a static permittivity of 12.8 to 13.4 by axis.", "Where V has a partly filled d or f shell, its levels are less sure, since its structures and spins come from semilocal functionals, and a hybrid too can misplace such a shell.", "Only the nearest neighbours are listed, so longer bonds may be left out.", "The remaining notes are on the crystal's structure and ground state.", "r²SCAN+rVV10 puts Cu's and Ag's filled d levels too high, so such a compound's gap is typically 0.6 to 1.1 eV too narrow, and can close.", "With spin–orbit coupling a gap in r²SCAN+rVV10 is usually too narrow, so it needn't be nearer the real one than the gap without."], "caution": "Some of these results are doubtful; see the notes after them.", "values": {"host_band_gap_eV": 1.1, "stable_charges": [1, 0], "further_charges_may_be_stable": true, "transition_levels": [{"charges": "+1/0", "above_valence_band_eV": null, "below_conduction_band_eV": null}]}, "structure": {"cell": {"a": 6.256, "c": 12.25}, "sites": [["Ag", "2a", 0, 0, 0], ["Cu", "2c", 0, 0.5, 0.25], ["In", "2d", 0, 0.5, 0.75], ["Ga", "2b", 0, 0, 0.5], ["Te", "8g", 0.2241, 0.2581, 0.3744]], "relaxed_in": "r²SCAN+rVV10", "starting_structure": "a calculated one from the Materials Project"}, "ground_state": {"method": "r²SCAN+rVV10", "program": "our DFT code", "energy_above_hull_meV_per_atom": 5, "magnetic_order": "none"}, "notes_on_the_results": {"notes": ["VASP then ran HSE06 on five of the defect's structures and on the perfect cell, with the atoms held. Those are the states that were stable in r²SCAN or might become so, with any other spin that lay lowest in PBEsol but that neither of the two could hold, and the hybrid hasn't tested any other charge. The valence-band top is the perfect cell's highest level, moved by r²SCAN's step from its k-point to the true top, and the gap of 1.1 eV is HSE06's by our DFT code. These values leave out spin–orbit coupling, which narrows the ground state's gap by 0.18 eV.", "As the Fermi level rises through the gap, the defect's charge goes from +1 to 0. (+1/0) isn't settled: at a charge of 0, a further electron may well be held like the one before it, but this method can't show by how much. It isn't known whether the defect can turn negative.", "Counting from the valence-band top, the study from r²SCAN+rVV10's energies, in the same gap, has (+2/+1) at 0.14 eV; (+1/0) at 1.04 eV.", "At a charge of +1, with three unpaired electrons and 92% of the atoms' spin on one V, it has 4 Te at 2.69 to 2.72 Å, where Cu had 4 Te at 2.57 Å.", "In HSE06 some of the charge is in a band at a charge of +4, so that state is left out.", "These further numbers aren't settled. By HSE06's own states, at +4, +2, +1, 0 and −1, (+1/0) lies 0.08 eV inside the conduction band."]}, "run_times": {"this_property": ["Our DFT code, r²SCAN single point, 2 runs (8 atoms): 13 s (36 k-points) and 27 s (144 k-points) on 4 vCPUs (Intel Xeon Platinum 8488C).", "Our DFT code, r²SCAN single point with band energies, 3 runs (8 atoms): from 14 s (5×5×5 k-mesh, bands at 3 k-points) to 46 s (75 k-points, bands at 4 k-points) on 4 vCPUs, summing to 1.7 min.", "Our DFT code, HSE06 single point with band energies (8 atoms, 75 k-points, bands at 1 k-point): 69 s on 16 vCPUs (Intel Xeon).", "Our DFT code, r²SCAN DFPT Γ-point phonons, permittivity and Born charges with their ground state (8 atoms, 144 k-points, further k-points of its own for the field's response): 2.8 min on 16 vCPUs (Intel Xeon).", "pydefect, finite-size charge corrections, 40 runs: 2 to 4 s each on 4 vCPUs, summing to 93 s.", "Its runs, timed or not, include those on the perfect crystal, and the semilocal search for the defect's structures."]}}